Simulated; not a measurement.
{"formula": "Ba8NiRh2", "space_group": "C2/m", "property": "a calculation that gave no result", "of": {"calculation": "the spins' linear response", "settings": {"transition": "Curie", "functional": "r2SCAN"}}, "method": {"name": "the spins' linear response, for the crystal as relaxed in r²SCAN+rVV10", "program": "dft"}, "notes": ["The remaining notes are on the crystal's structure and ground state.", "r²SCAN+rVV10 can give a metal moments that are too large, or that the real one lacks, and can choose the wrong order."], "caution": "The crystal's structure or ground state is in some doubt; see the notes after the results.", "structure": {"cell": {"a": 14.608, "b": 9.01, "c": 7.561, "beta": 90.97}, "sites": [["Ba", "4i", 0.1306, 0, 0.3045], ["Ba", "4i", 0.3779, 0, 0.6933], ["Ba", "8j", 0.1325, 0.2377, 0.8356], ["Ni", "2a", 0, 0, 0], ["Rh", "4i", 0.2658, 0, 0.9804]], "relaxed_in": "r²SCAN+rVV10", "starting_structure": "a calculated one from the Alexandria database"}, "ground_state": {"method": "r²SCAN+rVV10", "program": "dft", "energy_above_hull_meV_per_atom": 78, "magnetic_order": "ferromagnetic", "kind_of_order_is_decided_in_this_method": false}, "notes_on_the_results": {"notes": ["The calculation in r²SCAN gave no ordering temperature. The response couldn't be completed, as happens where a moment dies on the finer mesh or the state is unstable, so there are no values.", "The remaining notes are on the crystal's structure and ground state.", "The magnetic order is undecided, since a rougher run with opposed spins, which are slight within the atomic spheres, ended near or below parallel spins and wasn't followed up.", "In its magnetic order, a distortion shifts atoms by up to 0.01 Å, which is averaged out in the structure that is given."]}, "run_times": {"this_calculation": ["r²SCAN single point (22 atoms, 18 k-points, spin-polarised, light settings): 48 s on 16 vCPUs (AMD EPYC).", "r²SCAN single point with exchange couplings, stopped by an error (22 atoms, 96 k-points, spin-polarised): 14 min on 32 vCPUs (Intel Xeon).", "Together these used 7.8 vCPU-hours."]}}